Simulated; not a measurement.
{"formula": "Mg4RhAu", "space_group": "C2/m", "property": "Mössbauer parameters", "of": {"nucleus": "197Au"}, "method": {"name": "r²SCAN", "program": "dft", "known_error": "Those of linear gold(I) were 11 to 38% too small, and those of square-planar gold(III) up to 1.9 mm/s off, most of all where the measured one is near zero."}, "notes": ["Spin–orbit coupling is left out, which can move the gradients at and beside Au. In our tests it moved some heavy elements' by next to nothing, and Bi's in Bi₂Se₃ by over half.", "The line was fitted to shifts from −1.47 to +2.45 mm/s, so one outside that range may be further off."], "structure": {"cell": {"a": 10.507, "b": 3.265, "c": 6.556, "beta": 108.23}, "sites": [["Mg", "4i", 0.3524, 0, 0.6877], ["Mg", "4i", 0.3533, 0, 0.1653], ["Rh", "2a", 0, 0, 0], ["Au", "2c", 0, 0, 0.5]], "relaxed_in": "r²SCAN", "starting_structure": "a calculated one from the Alexandria database"}, "values": {"sites": {"Au": {"isomer_shift_mm_per_s": null, "quadrupole_splitting_mm_per_s": 0.98, "Vzz_1e21_V_per_m2": 8.68, "asymmetry": 0.63, "Vzz_axis": "along b"}}}, "ground_state": {"method": "r²SCAN", "program": "dft", "energy_above_hull_meV_per_atom": 37, "magnetic_order": "none"}, "notes_on_the_results": {"notes": ["The parameters are for atoms at rest. Velocities are for the γ ray of 77.3 keV. The splitting has the sign of eQVzz, for the ground level's tabulated quadrupole moment Q of +547 mb (Stone, IAEA, INDC(NDS)-0833, 2021).", "At Au the isomer shift comes out as +4.28 mm/s.", "By Löwdin's projections in the DFT code, Au's d orbitals hold 9.83 electrons, and dxy + dx²−y² − (dxz + dyz)/2 − dz² is −0.01, with z along the axis of Vzz. These counts move charge from anions to cations, so they compare only between sites with like neighbours, and to about 0.03 electron. A positive imbalance makes Vzz more positive, but uneven p orbitals, which aren't counted, often outweigh it.", "The isomer shift is against a source in Pt, from the density at the nucleus by a straight line that is fitted to the measured shifts of 12 sites. It misses those by nearly a fifth of their range, so the shift isn't given as a value."]}, "run_times": {"this_property": ["r²SCAN single point with electric field gradients (6 atoms, 3,888 k-points): 86 s on 4 vCPUs (Intel Xeon).", "r²SCAN single point with electric field gradients on a coarser k-mesh as a check (6 atoms, 1,800 k-points): 2.8 min on 4 vCPUs (Intel Xeon).", "r²SCAN single point (6 atoms, 972 k-points): 35 s on 4 vCPUs (AMD EPYC).", "Together these used 19 vCPU-minutes."]}}